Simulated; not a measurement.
{"material": "amorphous SiO₂/largely crystalline HfO₂ with an oxide layer of 50% B and 50% In", "family": "dipole layers between amorphous silica and largely crystalline hafnia", "design": {"dopant": "B", "codopant": "In", "share": 50}, "added_cations_1e14_per_cm2": {"B": 3.63, "In": 3.63}, "method": "Learned potentials made this structure. NEP89 quenched the two films, and PET-MAD relaxed them, and then, with every mass set to 25 u, melted the middle of the stack at 5000 K, held it at 3200 K for 4.5 ps, cooled it to 1400 K in 9 ps and then to 100 K, and relaxed it. r²SCAN at 500 eV (PAW, Γ point, dipole correction) then relaxed it for up to 12 steps, towards 0.12 eV/Å. Atoms tagged 0 stayed where the potentials put them, and those tagged 2 moved as one body. The undoped stacks' and crystalline oxides' values were calculated beforehand in the DFT code, with the same PAW files. A threshold shift is the vacuum step of a blank, which is the same stack with a layer of HfO₂, less this stack's.", "check_against_measurements": "This method missed its check: for six elements, differences between mean shifts were 0.32 V off, where 0.25 was allowed and predicting no change gives 0.44. That supports a large change's direction, and not its size. The other quantities are unchecked. No measured shift was compared for B. No measured shift was compared for In.", "limits": "There is no silicon channel, gate metal or fixed charge, and the layer was put at the interface by hand. The potentials have no explicit long-range electrostatics. PET-MAD's energies favour large dipoles more than r²SCAN's do, so it probably exaggerates differences between layers. The slab's free faces can set its gap. The melt's height is fixed by an assumed volume for each oxide, which the added thickness mostly repeats.", "note": "This is one small glass. Its step scatters from glass to glass by 0.6 to 1.2 V, depending on the layer, so only the mean of many is a prediction. A state's shares are as the DFT code divides it among the atoms, and another division would give other shares.", "zero_of_the_shifts": "The blank only adds HfO₂ to HfO₂, which should shift nothing, yet its vacuum step lies 0.26 ± 0.05 V from that of the stack with no layer, for an unknown cause. So the zero of these shifts is unsure by about that much, and those from the blank were mostly more negative than the measured ones. This layer's mean shift is negative from the blank and positive from the stack with no layer, so the calculation doesn't show which way it moves a threshold.", "threshold_shift_of_all_cells_V": {"mean": -0.071, "standard_error": 0.074, "cells": 126, "mean_from_the_stack_with_no_layer": 0.189}, "left_out_of_the_mean_because": "the gap was under 0.2 eV", "r2SCAN": {"vacuum_step_hafnia_less_silica_eV": -2.049, "slab_gap_eV": 0.005, "highest_filled_state_shares": {"O": 0.7, "Si": 0.02, "Hf": 0.01, "B": 0.01, "In": 0.26}, "lowest_empty_state_shares": {"O": 0.63, "Si": 0.02, "Hf": 0.01, "B": 0.01, "In": 0.33}, "threshold_shift_V": 0.759, "largest_force_left_eV_per_angstrom": 0.084, "dopants": {"B": {"effective_coordination_number": 2.99, "oxygen_bond_angstrom": 1.371, "share_of_its_oxygens_on_Si": 0.08, "share_of_its_oxygens_on_Hf": 0.75}, "In": {"effective_coordination_number": 3.86, "oxygen_bond_angstrom": 2.122, "share_of_its_oxygens_on_Si": 0.13, "share_of_its_oxygens_on_Hf": 0.8}}, "Si_O_Si_bridges": 46, "oxygens_on_one_Si": 4, "O_O_bonds": 0}, "structure_from_the_learned_potentials": {"cell_angstrom": [10.5, 10.5, 29.0], "elements": "O O O Si O Si Si Si Si O O O Si O O Si O O Si O Si O O Si O Si O Si O Si O O O O O Si O O Si O Si O O O O O O Si O O O O O O O Si O Si Si Si Si O Si O O O O O Si O O O O Hf O Hf Hf O O O O O O O O O Hf Hf O O O Hf O Hf O O O O Hf O Hf O O O Hf O Hf Hf O O O O Hf Hf Hf O Hf Hf O Hf O O O Hf Hf Hf O O O Hf O Hf O O O O O O O O Hf O O O B In O B O O O In In O O O B B O O O O O In", "tags": "10100111100101111100001100001000111111010101001000010001111010110101010022122122122221112121112222212211211121221221111211112212122111212111122211111111111111111111", "positions_angstrom": [[0.627, 4.233, 10.369], [8.64, 5.703, 7.614], [2.183, 9.775, 9.239], [5.654, 4.928, 6.804], [6.681, 10.021, 8.913], [5.977, 0.984, 9.193], [0.862, 4.246, 11.95], [2.188, 7.002, 12.07], [0.826, 4.448, 8.806], [6.353, 4.644, 8.25], [8.553, 8.902, 7.495], [1.332, 2.732, 12.305], [1.719, 0.686, 8.595], [0.234, 0.263, 11.832], [8.513, 6.574, 12.201], [9.211, 0.122, 11.318], [4.608, 0.746, 10.006], [8.422, 9.347, 12.034], [2.967, 1.622, 6.026], [2.766, 3.223, 5.714], [8.082, 9.222, 8.993], [2.188, 3.916, 8.083], [7.994, 7.886, 9.907], [1.417, 1.321, 11.486], [8.873, 7.211, 5.466], [7.969, 4.474, 8.46], [9.904, 9.843, 5.454], [2.728, 4.519, 6.668], [10.0, 4.526, 12.762], [0.227, 0.651, 5.996], [0.451, 7.987, 6.836], [4.494, 1.259, 5.532], [7.497, 3.912, 12.257], [9.131, 10.24, 9.736], [8.368, 4.144, 9.982], [2.813, 8.31, 9.452], [1.398, 1.619, 9.879], [6.256, 7.634, 11.824], [8.563, 2.838, 6.073], [2.792, 0.635, 11.924], [8.208, 5.837, 6.043], [6.764, 2.135, 10.027], [2.876, 1.287, 7.62], [5.126, 1.95, 12.269], [8.455, 3.114, 7.686], [5.592, 3.574, 5.938], [1.154, 7.88, 12.927], [9.53, 8.482, 6.282], [0.432, 0.506, 7.611], [6.58, 5.996, 5.996], [1.726, 0.815, 5.333], [1.943, 7.479, 10.544], [4.114, 5.325, 6.93], [0.811, 6.047, 8.622], [7.326, 1.817, 5.657], [7.82, 7.88, 11.537], [4.957, 9.79, 12.178], [4.377, 0.702, 11.623], [4.802, 8.281, 11.636], [1.43, 6.865, 7.37], [7.798, 2.926, 10.976], [1.761, 5.754, 6.219], [8.482, 5.088, 12.899], [0.002, 3.544, 7.787], [8.563, 4.352, 5.387], [1.943, 5.407, 12.3], [5.712, 1.647, 7.771], [4.321, 8.32, 10.065], [5.797, 2.002, 6.2], [8.676, 1.667, 11.542], [2.737, 7.598, 8.001], [9.898, 2.016, 5.692], [8.218, 3.092, 21.853], [9.692, 10.091, 23.238], [3.301, 8.282, 16.265], [9.694, 3.091, 23.238], [1.854, 8.341, 22.135], [4.489, 4.684, 19.82], [0.488, 4.839, 23.605], [2.968, 6.591, 21.85], [3.194, 6.559, 18.575], [5.689, 6.593, 21.656], [8.547, 1.342, 23.666], [3.295, 4.841, 23.664], [8.216, 6.594, 21.854], [4.524, 0.403, 14.973], [5.762, 3.12, 19.384], [2.76, 8.56, 18.124], [0.487, 8.342, 23.608], [6.832, 8.117, 20.004], [5.688, 10.091, 21.657], [5.412, 10.119, 19.426], [7.562, 3.242, 18.005], [0.649, 6.533, 19.565], [0.441, 3.09, 21.65], [5.736, 1.341, 23.613], [2.97, 3.091, 21.85], [8.547, 8.343, 23.667], [4.442, 3.09, 23.24], [4.204, 8.523, 19.758], [7.105, 1.342, 22.142], [3.294, 1.342, 23.663], [2.125, 2.612, 18.412], [4.069, 10.08, 17.889], [7.106, 4.842, 22.14], [6.197, 6.605, 18.034], [5.033, 6.679, 19.637], [10.494, 9.849, 19.574], [0.438, 10.09, 21.651], [1.429, 0.962, 19.966], [0.439, 6.592, 21.651], [8.548, 4.844, 23.665], [7.997, 3.663, 16.024], [7.103, 8.342, 22.143], [1.857, 4.839, 22.135], [8.823, 10.28, 18.506], [2.923, 4.454, 18.426], [0.167, 5.453, 16.241], [7.157, 4.85, 20.035], [4.438, 10.091, 23.241], [0.196, 6.813, 14.828], [6.567, 9.949, 17.697], [1.7, 4.875, 20.015], [8.074, 6.642, 18.939], [1.856, 1.342, 22.134], [9.692, 6.592, 23.238], [8.288, 8.393, 17.196], [5.736, 4.84, 23.61], [10.303, 2.222, 18.885], [4.439, 6.59, 23.24], [5.691, 3.09, 21.656], [4.918, 9.421, 16.067], [7.339, 1.776, 20.066], [8.626, 5.826, 17.014], [3.294, 8.341, 23.662], [1.535, 8.386, 20.002], [0.487, 1.342, 23.606], [9.962, 3.64, 15.94], [1.954, 4.754, 16.694], [4.776, 1.463, 19.598], [8.792, 3.241, 19.587], [2.966, 10.091, 21.85], [8.216, 10.092, 21.854], [5.735, 8.341, 23.615], [0.511, 7.966, 14.11], [6.96, 6.61, 15.903], [0.155, 9.162, 14.639], [7.888, 9.582, 17.817], [1.004, 9.706, 17.836], [6.099, 4.659, 15.967], [4.258, 3.364, 15.235], [10.257, 8.666, 16.53], [5.512, 1.997, 14.224], [0.657, 7.006, 17.584], [7.326, 2.161, 15.074], [4.679, 3.618, 17.562], [1.153, 1.974, 19.077], [4.984, 3.912, 16.235], [6.128, 8.196, 15.131], [3.722, 7.384, 12.453], [9.578, 5.205, 19.389], [9.552, 7.927, 19.609], [8.09, 5.226, 14.459], [2.106, 2.291, 15.734]]}, "structure_after_r2SCAN": {"cell_angstrom": [10.5, 10.5, 29.0], "elements": "O O O Si O Si Si Si Si O O O Si O O Si O O Si O Si O O Si O Si O Si O Si O O O O O Si O O Si O Si O O O O O O Si O O O O O O O Si O Si Si Si Si O Si O O O O O Si O O O O Hf O Hf Hf O O O O O O O O O Hf Hf O O O Hf O Hf O O O O Hf O Hf O O O Hf O Hf Hf O O O O Hf Hf Hf O Hf Hf O Hf O O O Hf Hf Hf O O O Hf O Hf O O O O O O O O Hf O O O B In O B O O O In In O O O B B O O O O O In", "tags": "10100111100101111100001100001000111111010101001000010001111010110101010022122122122221112121112222212211211121221221111211112212122111212111122211111111111111111111", "positions_angstrom": [[0.63, 4.236, 10.37], [8.64, 5.703, 7.614], [2.173, 9.776, 9.244], [5.654, 4.928, 6.804], [6.681, 10.021, 8.913], [5.979, 0.985, 9.194], [0.861, 4.243, 11.947], [2.194, 6.994, 12.08], [0.828, 4.45, 8.81], [6.353, 4.644, 8.25], [8.553, 8.902, 7.495], [1.326, 2.731, 12.314], [1.719, 0.686, 8.595], [0.24, 0.257, 11.835], [8.493, 6.572, 12.237], [9.214, 0.121, 11.323], [4.619, 0.756, 10.032], [8.425, 9.349, 12.051], [2.967, 1.622, 6.026], [2.766, 3.223, 5.714], [8.082, 9.222, 8.993], [2.188, 3.916, 8.083], [8.008, 7.885, 9.915], [1.416, 1.322, 11.485], [8.873, 7.211, 5.466], [7.969, 4.474, 8.46], [9.904, 9.843, 5.454], [2.728, 4.519, 6.668], [10.0, 4.525, 12.758], [0.227, 0.651, 5.996], [0.451, 7.987, 6.836], [4.494, 1.259, 5.532], [7.498, 3.907, 12.27], [9.124, 10.243, 9.744], [8.37, 4.138, 9.983], [2.801, 8.31, 9.454], [1.399, 1.62, 9.881], [6.259, 7.65, 11.82], [8.563, 2.838, 6.073], [2.793, 0.646, 11.933], [8.208, 5.837, 6.043], [6.768, 2.125, 10.043], [2.876, 1.287, 7.62], [5.124, 1.928, 12.341], [8.455, 3.114, 7.686], [5.592, 3.574, 5.938], [1.186, 7.865, 12.981], [9.53, 8.482, 6.282], [0.432, 0.506, 7.611], [6.58, 5.996, 5.996], [1.726, 0.815, 5.333], [1.934, 7.488, 10.562], [4.114, 5.325, 6.93], [0.811, 6.047, 8.622], [7.326, 1.817, 5.657], [7.827, 7.882, 11.542], [4.934, 9.781, 12.203], [4.376, 0.699, 11.642], [4.798, 8.278, 11.633], [1.43, 6.865, 7.37], [7.807, 2.925, 10.978], [1.761, 5.754, 6.219], [8.485, 5.079, 12.916], [0.001, 3.532, 7.803], [8.563, 4.352, 5.387], [1.949, 5.397, 12.304], [5.712, 1.647, 7.771], [4.309, 8.33, 10.071], [5.797, 2.002, 6.2], [8.68, 1.666, 11.559], [2.737, 7.598, 8.001], [9.898, 2.016, 5.692], [8.36, 3.113, 21.97], [9.834, 10.112, 23.354], [3.476, 8.282, 16.436], [9.836, 3.112, 23.354], [1.997, 8.362, 22.251], [4.615, 4.714, 19.953], [0.63, 4.86, 23.722], [3.11, 6.612, 21.966], [3.277, 6.572, 18.711], [5.831, 6.614, 21.772], [8.689, 1.363, 23.783], [3.438, 4.862, 23.78], [8.358, 6.615, 21.97], [4.552, 0.434, 15.149], [5.9, 3.142, 19.512], [2.89, 8.616, 18.262], [0.629, 8.363, 23.725], [6.965, 8.091, 20.097], [5.83, 10.112, 21.773], [5.516, 10.178, 19.563], [7.695, 3.254, 18.093], [0.766, 6.559, 19.686], [0.583, 3.111, 21.766], [5.878, 1.362, 23.729], [3.112, 3.112, 21.966], [8.689, 8.364, 23.783], [4.584, 3.111, 23.356], [4.334, 8.548, 19.879], [7.247, 1.363, 22.258], [3.436, 1.363, 23.78], [2.231, 2.598, 18.386], [4.168, 10.15, 18.035], [7.248, 4.863, 22.256], [6.296, 6.574, 18.135], [5.175, 6.721, 19.771], [10.62, 9.868, 19.708], [0.581, 10.111, 21.767], [1.581, 1.004, 20.053], [0.581, 6.613, 21.768], [8.69, 4.865, 23.782], [8.096, 3.636, 16.085], [7.245, 8.364, 22.26], [1.999, 4.86, 22.251], [8.931, 10.287, 18.659], [3.064, 4.529, 18.61], [0.25, 5.454, 16.345], [7.304, 4.845, 20.146], [4.581, 10.112, 23.357], [0.325, 6.711, 14.88], [6.679, 9.962, 17.844], [1.795, 4.86, 20.122], [8.199, 6.673, 18.996], [1.998, 1.362, 22.25], [9.834, 6.613, 23.354], [8.39, 8.375, 17.378], [5.878, 4.861, 23.727], [10.432, 2.254, 18.997], [4.581, 6.611, 23.357], [5.833, 3.111, 21.772], [5.055, 9.461, 16.227], [7.464, 1.798, 20.17], [8.718, 5.81, 17.041], [3.436, 8.362, 23.778], [1.66, 8.411, 20.111], [0.629, 1.363, 23.722], [10.09, 3.608, 16.024], [2.083, 4.708, 16.793], [4.875, 1.512, 19.743], [8.909, 3.276, 19.686], [3.109, 10.112, 21.967], [8.358, 10.113, 21.97], [5.877, 8.362, 23.732], [0.58, 7.894, 14.186], [7.017, 6.571, 15.963], [0.205, 9.069, 14.756], [7.998, 9.579, 17.982], [1.105, 9.726, 17.949], [6.164, 4.604, 16.041], [4.284, 3.302, 15.397], [10.351, 8.667, 16.669], [5.56, 1.949, 14.274], [0.763, 6.99, 17.674], [7.351, 2.144, 15.176], [4.775, 3.615, 17.698], [1.274, 1.982, 19.145], [5.063, 3.873, 16.371], [6.264, 8.242, 15.279], [3.734, 7.36, 12.452], [9.705, 5.238, 19.417], [9.689, 7.939, 19.715], [8.123, 5.19, 14.5], [2.285, 2.6, 16.104]]}, "run_times": ["melt and quench of 2 cells with the learned potential PET-MAD, 64 runs (164 atoms): 2,041 to 6,182 s each on 4 vCPUs (AMD EPYC, Intel Xeon).", "r²SCAN relaxation, 128 runs (164 atoms): 115 to 1,090 s each on 16 vCPUs (AMD EPYC, Intel Xeon).", "HSE06 single point, 4 runs (164 atoms): 442 to 849 s each on 16 vCPUs (AMD EPYC, Intel Xeon)."]}